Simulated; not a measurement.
{"formula": "RbLiRuF6", "space_group": "P312", "property": "band gap", "method": {"name": "HSE06, without phonons or spin–orbit coupling", "program": "dft", "known_error": "In our one test on a magnet of a 4d or 5d metal HSE06's gap was about 2 eV wider than the measured one, and in 44 magnetic insulators of 3d metals it missed by 0.7 eV on average."}, "notes": ["HSE06's band edges were sought on its k-mesh, at points where the ground state's bands lie at or near their edges, and where its own levels pointed to a narrower gap. So a place that symmetry doesn't fix is usually taken from those bands, and is only rough.", "Excitations within a partly filled d shell can absorb light far below this gap.", "Coordinates of k are in the reciprocal axes of the conventional cell.", "The remaining notes are on the crystal's structure and ground state.", "r²SCAN can choose the wrong magnetic order, or give one to a crystal that really has none."], "caution": "The crystal's structure or ground state is in some doubt; see the notes after the results.", "structure": {"cell": {"a": 5.264, "c": 6.126}, "sites": [["Rb", "1a", 0, 0, 0], ["Li", "1d", "1/3", "2/3", 0.5], ["Ru", "1f", "2/3", "1/3", 0.5], ["F", "6l", 0.3761, 0.0145, 0.6737]], "relaxed_in": "r²SCAN", "starting_structure": "a calculated one from the Alexandria database"}, "values": {"band_gap_eV": 2.56, "gap_type": "direct", "valence_top_at": "near k = (0.33, 0.33, 0.4)", "conduction_bottom_at": "near k = (0.33, 0.33, 0.4)", "least_direct_gap_eV": 2.56}, "ground_state": {"method": "r²SCAN", "program": "dft", "energy_above_hull_meV_per_atom": 28, "band_gap_eV": 0.71, "magnetic_order": "ferromagnetic", "kind_of_order_is_decided_in_this_method": false}, "notes_on_the_results": {"notes": ["Both edges belong to the minority spin.", "The valence bands are as high at a point near k = (0.66, −0.33, 0.35), to within 0.01 eV.", "The conduction bands are as low at M, to within 0.01 eV.", "The remaining notes are on the crystal's structure and ground state.", "The magnetic order is undecided, since the lowest states are too close to rank with confidence.", "The ground state leaves out spin–orbit coupling, which is strong on Ru, and can change or remove the moments, and with them the order and any gap."]}, "run_times": {"this_property": ["HSE06 single point with band energies (9 atoms, 4×4×4 k-mesh, bands at 2 k-points, spin-polarised): 37 s on 16 vCPUs (Intel Xeon)."]}}